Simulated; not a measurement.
{"formula": "Sc3Ru2In3", "space_group": "P-62m", "property": "Bader charges", "method": {"name": "r²SCAN, with Bader's analysis of the density", "program": "our DFT code", "known_error": "In our tests on over 100 crystals, our DFT code's and VASP's mean charges of an element differed by 0.01 e in the median, and by about 0.3 e at most, in perchlorates, where our DFT code's match a calculation with all the electrons."}, "notes": ["A Bader charge is not an oxidation state: in a salt it's usually smaller, and in an alloy it also counts how the atoms share the space.", "Our own script averages the atoms' charges, and gives any maximum of the density on a bond between two like atoms of a non-metal or metalloid to those atoms.", "Electrons between the atoms, as in an electride, count as an atom's unless the density has a maximum there."], "structure": {"cell": {"a": 7.422, "c": 3.303}, "sites": [["Sc", "3f", 0.4197, 0, 0], ["Ru", "2d", "1/3", "2/3", 0.5], ["In", "3g", 0.7604, 0, 0.5]], "relaxed_in": "r²SCAN", "starting_structure": "a calculated one from the Alexandria database"}, "values": {"mean_charges_e": {"Sc": 1.49, "Ru": -1.6, "In": -0.42}, "mean_basin_volumes_Å3": {"Sc": 11.2, "Ru": 24.5, "In": 25.0}}, "ground_state": {"method": "r²SCAN", "program": "our DFT code", "energy_above_hull_meV_per_atom": 74, "magnetic_order": "none"}, "run_times": {"this_property": ["Our DFT code, r²SCAN single point with Bader charges (8 atoms, 735 k-points): 21 s on 4 vCPUs (AMD EPYC)."]}}